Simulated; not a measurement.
{"formula": "Ca3Ag2Ge4", "space_group": "C2/m", "property": "optical response and colour of a metal", "method": {"name": "r²SCAN", "program": "dft", "known_error": "In our tests on 21 metals, its reflectance near 633 nm missed the measured one by 4 percentage points in the median, but by 19 to 28 in copper, TiN and AuAl₂, and in an earlier test by 38 in VN."}, "notes": ["The spectrum is that of independent particles, without local fields or spin–orbit coupling. The free electrons' damping isn't calculated, but taken as 0.1 eV. The transitions between bands are smeared by 0.1 eV, and their lifetimes, which would smooth peaks and dips, are left out.", "A reflectance is a flat surface's at normal incidence, and the colour is that of its mirror reflection in daylight. They and ε are means over polarisations. The film is free-standing and has that mean ε, and the sunlight is AM1.5G. The sphere is far smaller than the wavelength, and a value for a range is a mean over photon energy. The dip is the lowest clear local minimum from 390 to 750 nm, and its place is only rough.", "r²SCAN puts the filled d bands of Ag too high, so any transitions from them begin too low, in a true metal by some tenths of an eV.", "The lowest plasmon is taken as the first energy at which ε₁ rises through zero with an ε₂ under 2, or under 5 if that zero is sharp. The strongest peak of energy loss can lie far higher. Over 8 eV ε₁ often grazes zero, so the plasmon can be many eV wide, and another zero could have counted. Its energy hasn't been tested against measurement."], "values": {"unscreened_plasma_energy_of_free_electrons_eV": 3.14, "least_unscreened_plasma_energy_over_polarisations_eV": 2.09, "polarisation_of_plasmon_and_onset": "in the direction in which the crystal conducts best", "lowest_plasmon_eV": 12.91, "interband_onset_eV": null, "reflectance_percent": {"450 nm": 45, "550 nm": 43, "633 nm": 43, "650 nm": 44}, "permittivity_at_633_nm": {"ε1": 3.5, "ε2": 13}, "dip_in_reflectance": {"wavelength_nm": 520, "reflectance_percent": 41}, "interband_ε2": {"0.5 eV": 35, "0.75 eV": 19, "1 eV": 17, "1.25 eV": 15, "1.5 eV": 17, "2 eV": 13, "3 eV": 13, "5 eV": 6.2}, "colour_CIELAB": {"L*": 71, "a*": 3, "b*": -2, "C*": 4}, "sunlight_absorbed_by_an_opaque_piece_percent": 52, "daylight_through_a_10_nm_film_percent": 33, "width_of_hyperbolic_range_eV": 0.0, "absorption_of_a_small_sphere_in_water_um2_per_um3": {"400 to 700 nm": 16, "700 to 1350 nm": 6.9}, "mean_interband_ε2_from_800_to_2500_nm": 19}, "structure": {"cell": {"a": 11.267, "b": 4.333, "c": 8.633, "beta": 104.02}, "sites": [["Ca", "2a", 0, 0, 0], ["Ca", "4i", 0.3334, 0, 0.3314], ["Ag", "4i", 0.3901, 0, 0.7217], ["Ge", "4i", 0.0633, 0, 0.4063], ["Ge", "4i", 0.2969, 0, 0.9643]], "relaxed_in": "r²SCAN", "starting_structure": "a calculated one from the Alexandria database"}, "ground_state": {"method": "r²SCAN", "program": "dft", "energy_above_hull_meV_per_atom": 39, "magnetic_order": "none"}, "notes_on_the_results": {"notes": ["The free electrons' plasma energy is 3.14 eV (3.9 along b, 3.1 along a and 2.1 perpendicular to the ab plane). The plasmon is given for light polarised in the direction in which the crystal conducts best. That polarisation's ε₁ first rises through zero at 2.02 eV, but with an ε₂ of 13 that is too damped to count as a plasmon. The lowest zero that is sharp, or has little loss, is the plasmon at 12.91 eV.", "For light polarised in the direction in which the crystal conducts best, the ε₂ of the transitions between bands is already over 1 at 0.3 eV, the lowest energy that is looked at, so no onset is given. A clear window, in which it stays under 1 just above the plasmon, is looked for only where the plasmon lies under 5 eV.", "At 633 nm, by axis, ε is −0.29 + 13i along b, 3.8 + 16i at 20° from a and 7.0 + 11i at 34° from c. Depending on the polarisation, the reflectance runs from 35 to 48%, a contrast of 13 points.", "The absorption of a small sphere of it in water has no strong, clear peak between 0.5 and 5 eV, but rises to 75 μm² per μm³ by 5 eV. The sphere's plasmon needs ε₁ near −3.5 and a small ε₂.", "From 2.92 eV to 6.22 eV, ε₁ is negative for one polarisation and positive for another, and that is the widest of several such stretches. But to count as hyperbolic it has to be larger in size than ε₂ in both, and no such range is 0.05 eV wide. Within that stretch it comes nearest at 4.80 eV, where ε is −3.7 + 7.3i at 35° from c and 1.5 + 5.5i at 49° from a."]}, "run_times": {"this_property": ["r²SCAN single point with independent-particle optics (9 atoms, 300 k-points, 136 bands, k·p interpolation between the k-points): 2.8 min on 4 vCPUs (AMD EPYC)."]}}